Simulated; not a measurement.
{"formula": "BeTe", "space_group": "F-43m", "property": "the band gap in the modified Becke–Johnson potential, a semilocal stand-in for a hybrid", "method": {"name": "the mBJ potential, starting from the crystal as relaxed in r²SCAN", "program": "VASP 6.6.1", "run_in": "mBJ", "in_general": "Tran and Blaha's potential (2009) is made for gaps. It is self-consistent on the ground state's structure and magnetic order, without spin–orbit coupling. In our tests against measured gaps, it erred by 0.2 eV without bias for 29 common s–p semiconductors, where r²SCAN was 0.55 too low. mBJ averaged 0.7 too low for wide-gap insulators, 0.4 for empty d shells and 1.3 for copper(I). Open d shells can be far off. VASP gives the potential and its levels, and our own scripts find the band edges.", "caveats": ["The authors of mBJ fitted its two parameters to the measured band gaps of 23 solids, and this crystal may have been among them."]}, "structure": {"cell": {"a": 5.658}, "sites": [["Be", "4a", 0, 0, 0], ["Te", "4c", 0.25, 0.25, 0.25]], "relaxed_in": "r²SCAN", "starting_structure": "a calculated one from the Materials Project"}, "values": {"band_gap_in_mBJ_in_eV": 2.71, "excess_of_the_least_direct_gap_over_the_band_gap_in_mBJ_in_eV": 1.52}, "notes_on_the_results": {"notes": ["Band gap in mBJ, by VASP, on the structure that r²SCAN gave: 2.71 eV, indirect, from Γ to X. The least direct gap is 4.23 eV, at Γ.", "The potential's strength c, which follows from the cell's mean of |∇ρ|/ρ, is 1.18. Becke and Johnson's own potential has c = 1.", "Band gap in r²SCAN itself, by our DFT code in the ground state: 2.37 eV, indirect, from Γ to X."]}, "run_times": {"this_calculation": ["VASP, mBJ ground state and band-edge search (2 atoms, 6×6×6 k-mesh): 20 s on 16 vCPUs (Intel Xeon)."]}}